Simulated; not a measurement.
{"material": "amorphous Si₀.₈Sc₀.₂O₁.₆₃N₀.₁₈ on monolayer WS₂", "family": "amorphous insulators on monolayer channels", "design": {"channel": "WS2", "host": "Si", "guest": "Sc", "share": 0.2, "nitrogen": 0.1}, "what": "one periodic stack of amorphous Si₀.₈Sc₀.₂O₁.₆₃N₀.₁₈ and monolayer WS₂, with two interfaces", "formula": "Sc9W12H8N9O76S24Si36", "method": "A stack is periodic, with one perfect trigonal prismatic sheet of 12 formula units between the two faces of a film of the insulator. The film was melted and quenched alone by the learned potential PET-MAD, with every mass set to 25 u, and four hydrogens on each face, which extra anions balance (two H₂O in an oxide). Restraints kept it within 21 Å, the anions apart, and each hydrogen on an anion near its face. That potential, with D3's dispersion, laid the sheet on the film and set the stack's height. Then r²SCAN+rVV10 relaxed its atoms for up to about eight steps at Γ, and r²SCAN at one other k-point lined up the sheet and the film's middle by the potentials at their atoms. The insulator's edges are medians over 6 cells of the glass alone, which PET-MAD quenched and r²SCAN relaxed. They are from PBE0 with 1/ε∞ of exact exchange, in one snapshot of PET-MAD's zero-point and 300 K vibrations. The sheet is cut from the 2H crystal, as r²SCAN+rVV10 relaxes that. Its edges are the free sheet's in HSE06, each moved as spin–orbit coupling moves r²SCAN's. The code is our DFT code, but for the crystal, the spin–orbit shifts and the glass's ε∞, which are VASP's.", "check_against_measurements": {"summary": "This method failed its check, against 20 barriers for holes by photoemission on MoS₂ and WS₂ of one or more layers. A change of insulator was 1.31 eV off (root mean square), where 0.5 was allowed and predicting no change gives 1.28. The values were 1.0 eV off, and the worst, one each of TiO₂ and ZnO, 2.5 eV. Three changes of channel on silica were 0.95 eV off, against 0.57. Six conduction edges by internal photoemission were from 0.4 eV too low to 1.4 eV too high. These figures are from before hydrogen was tethered to the anions in the melt. The channel's gap, which the barrier for electrons subtracts, is unchecked, as are the density, the permittivity and the bonds.", "properties": {}}, "caveats": ["The barriers rest on the dipoles of the film's faces, which the potential and the assumed amount of hydrogen set, and the standard errors leave that out. The potential feels no long-range field, and nothing keeps a film unpolarised. So a stack's barriers are for the film's middle, between faces whose own can differ by 2 eV. An insulator that is grown on a sheet may meet it quite differently, and its screening of the sheet's gap isn't included.", "A stack has a gap if r²SCAN gives it over 0.3 eV at its one k-point. The others are averaged in, and the mean is unsound if they are the majority.", "By our own rule, a cell is partly crystallised if its cations' strongest Bragg peak is over half a perfect crystal's. Glassy ones have 0.15 to 0.4 of it, and some lie between.", "The hybrid's gaps of these glasses can miss those of real films by about 2 eV either way. Silica's is 9.9 eV against a measured 8.9 (Afanas'ev and Stesmans, 2000).", "The quick quench leaves defects in some films, such as molecules of water, or silicon with under four anions."], "against_photoemission": "This very pair wasn't compared. In the check's SiO₂ on monolayer WS₂, the barrier for holes is 0.97 eV above one group's measured value. In the check's SiO₂ on multilayer WS₂, the insulator's conduction edge over the channel's valence edge is 0.59 eV above one group's measured value, and the barrier for holes is 0.85 eV above one group's measured value. Nitrogen moves the valence edge, and this design may miss by another amount.", "this_stack": {"electron_barrier_ev": 2.486, "hole_barrier_ev": 2.839, "r2scan_gap_at_one_k_point_ev": 0.097}, "mean_of_all_stacks": {"electron_barrier_ev": 2.322, "hole_barrier_ev": 3.002, "percent_with_a_gap": 93.75}, "partly_crystallised": false, "strongest_bragg_peak_of_the_cations": 0.184, "closest_pair_across_without_hydrogen": {"atoms": "S–O", "angstrom": 2.95}, "hydrogens_on_no_anion": 0, "oxygens_with_two_or_more_hydrogens": 0, "silicons_with_under_four_anions": 1, "quench_ps": 14.1, "structure_from_learned_potential": {"lattice_angstrom": [[10.97, 0.0, 0.0], [-5.485, 9.5, 0.0], [0.0, 0.0, 26.627]], "sites_fractional": [["W", 0.1665, 0.6688, 0.0576], ["S", 0.8335, 0.3352, 0.9991], ["S", 0.8322, 0.3358, 0.1159], ["W", 0.3335, 0.0022, 0.0578], ["S", 0.0, 0.6697, 0.9988], ["S", 0.9994, 0.6687, 0.1162], ["W", 0.1665, 0.1689, 0.0585], ["S", 0.8322, 0.8352, 1.0], ["S", 0.8331, 0.8355, 0.1168], ["W", 0.333, 0.5028, 0.0581], ["S", 0.9998, 0.1685, 0.0001], ["S", 0.9998, 0.169, 0.1171], ["W", 0.4995, 0.8355, 0.0578], ["S", 0.1664, 0.5016, 0.9992], ["S", 0.1665, 0.5031, 0.1167], ["W", 0.4998, 0.335, 0.0576], ["S", 0.1667, 0.0029, 0.9997], ["S", 0.1665, 0.002, 0.1166], ["W", 0.6657, 0.6695, 0.0578], ["S", 0.3329, 0.3353, 0.9999], ["S", 0.334, 0.3362, 0.1166], ["W", 0.8326, 0.0019, 0.0584], ["S", 0.4993, 0.6688, 0.9991], ["S", 0.4996, 0.6694, 0.1167], ["W", 0.6656, 0.1684, 0.0577], ["S", 0.3332, 0.8357, 0.9988], ["S", 0.3328, 0.8356, 0.1164], ["W", 0.8339, 0.5025, 0.0572], ["S", 0.4994, 0.1689, 0.9989], ["S", 0.4996, 0.1692, 0.1163], ["W", 0.9995, 0.8354, 0.058], ["S", 0.6664, 0.5025, 0.9989], ["S", 0.6676, 0.5035, 0.1153], ["W", 0.0003, 0.3361, 0.0582], ["S", 0.6671, 0.0019, 0.9992], ["S", 0.6658, 0.0024, 0.1166], ["O", 0.6441, 0.0228, 0.6025], ["Si", 0.1585, 0.2597, 0.4477], ["O", 0.5487, 0.2647, 0.8046], ["O", 0.1053, 0.981, 0.3436], ["Si", 0.5414, 0.941, 0.8141], ["O", 0.0534, 0.113, 0.7287], ["Si", 0.3887, 0.7373, 0.6736], ["Si", 0.7875, 0.795, 0.5237], ["O", 0.3771, 0.1401, 0.3379], ["O", 0.5591, 0.8301, 0.6798], ["Si", 0.8416, 0.0502, 0.4674], ["Si", 0.5108, 0.3843, 0.8256], ["Si", 0.3647, 0.8038, 0.3901], ["Si", 0.4787, 0.1832, 0.6366], ["O", 0.0709, 0.0828, 0.6297], ["O", 0.793, 0.8836, 0.4738], ["O", 0.186, 0.9762, 0.6911], ["Si", 0.599, 0.5212, 0.4816], ["Si", 0.0038, 0.4021, 0.65], ["O", 0.8712, 0.3398, 0.6128], ["Si", 0.6827, 0.9658, 0.5548], ["Si", 0.039, 0.9349, 0.8593], ["O", 0.6194, 0.1706, 0.3711], ["O", 0.5549, 0.8604, 0.5193], ["O", 0.7175, 0.2516, 0.6897], ["Sc", 0.1855, 0.3761, 0.5561], ["O", 0.7516, 0.4933, 0.7177], ["O", 0.1412, 0.3973, 0.4364], ["O", 0.27, 0.7892, 0.3424], ["O", 0.7615, 0.0486, 0.3285], ["O", 0.5905, 0.2382, 0.5895], ["O", 0.1248, 0.075, 0.8213], ["Si", 0.6774, 0.69, 0.3067], ["Sc", 0.0378, 0.4398, 0.792], ["Si", 0.2408, 0.1058, 0.3717], ["O", 0.3365, 0.6474, 0.4082], ["O", 0.6539, 0.8069, 0.2759], ["Si", 0.1939, 0.2482, 0.8314], ["O", 0.3436, 0.3966, 0.6054], ["O", 0.7688, 0.8732, 0.5745], ["O", 0.5517, 0.3936, 0.5193], ["Si", 0.0752, 0.8031, 0.5462], ["O", 0.97, 0.7894, 0.4152], ["O", 0.977, 0.9771, 0.9065], ["O", 0.741, 0.5648, 0.45], ["Sc", 0.7146, 0.7421, 0.7914], ["O", 0.1254, 0.6262, 0.8215], ["Si", 0.6659, 0.4308, 0.2506], ["O", 0.0494, 0.2876, 0.6611], ["O", 0.5436, 0.374, 0.3803], ["O", 0.3498, 0.3242, 0.8066], ["O", 0.5101, 0.3227, 0.6686], ["N", 0.2359, 0.2541, 0.3921], ["O", 0.5001, 0.3722, 0.8868], ["N", 0.0982, 0.6609, 0.5508], ["O", 0.1049, 0.3159, 0.8095], ["Sc", 0.3928, 0.2188, 0.5307], ["Si", 0.2168, 0.4872, 0.386], ["Sc", 0.6528, 0.0532, 0.6742], ["Si", 0.2271, 0.647, 0.5803], ["O", 0.2421, 0.0377, 0.4255], ["Si", 0.8076, 0.3813, 0.7258], ["O", 0.0015, 0.6965, 0.3316], ["O", 0.7586, 0.0815, 0.425], ["O", 0.0059, 0.1239, 0.455], ["O", 0.4589, 0.052, 0.6687], ["O", 0.3109, 0.7718, 0.7165], ["O", 0.3274, 0.8551, 0.4423], ["Sc", 0.7309, 0.8156, 0.6617], ["O", 0.6124, 0.5414, 0.806], ["Si", 0.6678, 0.0538, 0.3745], ["Si", 0.1681, 0.0105, 0.6339], ["Si", 0.1232, 0.6562, 0.3206], ["N", 0.4784, 0.5257, 0.4451], ["N", 0.1383, 0.8583, 0.8742], ["O", 0.6291, 0.3175, 0.2952], ["Si", 0.652, 0.1996, 0.8022], ["Sc", 0.3369, 0.9539, 0.7315], ["Si", 0.8, 0.9417, 0.2986], ["O", 0.923, 0.033, 0.2588], ["O", 0.1266, 0.6307, 0.2615], ["O", 0.1403, 0.5092, 0.6172], ["N", 0.815, 0.3269, 0.7847], ["O", 0.0871, 0.8673, 0.6019], ["Si", 0.1985, 0.7942, 0.8274], ["Sc", 0.0302, 0.9345, 0.7522], ["O", 0.8135, 0.4643, 0.2242], ["O", 0.5263, 0.3589, 0.216], ["Si", 0.4734, 0.4749, 0.3846], ["O", 0.308, 0.5911, 0.5422], ["O", 0.1169, 0.5199, 0.3505], ["O", 0.3239, 0.1226, 0.6071], ["O", 0.6333, 0.0881, 0.8473], ["N", 0.9178, 0.7537, 0.5174], ["O", 0.529, 0.8984, 0.3789], ["O", 0.819, 0.4295, 0.5321], ["Sc", 0.4534, 0.6788, 0.4846], ["O", 0.8297, 0.033, 0.6718], ["O", 0.9778, 0.4569, 0.7051], ["O", 0.6313, 0.6541, 0.5207], ["O", 0.2359, 0.2724, 0.5033], ["O", 0.1992, 0.2621, 0.8923], ["O", 0.1699, 0.8694, 0.7786], ["Si", 0.9774, 0.8222, 0.3548], ["Si", 0.9854, 0.5073, 0.5155], ["N", 0.5972, 0.5906, 0.6609], ["O", 0.0387, 0.3974, 0.5233], ["Si", 0.3098, 0.9812, 0.4661], ["O", 0.3481, 0.5714, 0.6775], ["O", 0.6075, 0.843, 0.8062], ["Si", 0.4284, 0.506, 0.6475], ["O", 0.5544, 0.6079, 0.3472], ["O", 0.5608, 0.048, 0.7626], ["O", 0.202, 0.9278, 0.5141], ["Si", 0.6578, 0.4781, 0.6683], ["O", 0.8256, 0.8087, 0.724], ["O", 0.3733, 0.8643, 0.8253], ["N", 0.8335, 0.8228, 0.3318], ["O", 0.6968, 0.5809, 0.2727], ["O", 0.9115, 0.8374, 0.8198], ["O", 0.34, 0.7647, 0.6179], ["O", 0.7541, 0.4945, 0.6197], ["N", 0.2979, 0.3922, 0.3645], ["O", 0.4473, 0.112, 0.4886], ["Si", 0.9992, 0.127, 0.6756], ["Si", 0.544, 0.2513, 0.3461], ["Si", 0.7554, 0.3711, 0.5867], ["O", 0.8073, 0.0937, 0.5219], ["Si", 0.9056, 0.672, 0.4581], ["O", 0.9871, 0.5813, 0.4617], ["H", 0.8093, 0.4083, 0.1953], ["H", 0.0377, 0.5961, 0.2441], ["H", 0.927, 0.1149, 0.2442], ["H", 0.521, 0.4119, 0.188], ["H", 0.5777, 0.4289, 0.9089], ["H", 0.1367, 0.8313, 0.9107], ["H", 0.2905, 0.2972, 0.9081], ["H", 0.0331, 0.0734, 0.9184]]}, "structure_after_r2scan": {"lattice_angstrom": [[10.97, 0.0, 0.0], [-5.485, 9.5, 0.0], [0.0, 0.0, 26.627]], "sites_fractional": [["W", 0.1699, 0.6642, 0.0599], ["S", 0.8366, 0.3304, 0.0009], ["S", 0.8362, 0.3306, 0.1183], ["W", 0.3369, 0.9978, 0.0602], ["S", 0.0037, 0.6652, 0.0009], ["S", 0.0032, 0.664, 0.1188], ["W", 0.1694, 0.1638, 0.0603], ["S", 0.8352, 0.83, 0.0017], ["S", 0.8359, 0.8305, 0.1193], ["W", 0.3363, 0.4982, 0.0599], ["S", 0.0027, 0.1639, 0.0016], ["S", 0.0029, 0.1642, 0.119], ["W", 0.5031, 0.8308, 0.06], ["S", 0.1698, 0.4976, 0.0009], ["S", 0.1699, 0.4979, 0.1189], ["W", 0.5033, 0.3302, 0.0598], ["S", 0.1704, 0.9975, 0.0016], ["S", 0.1697, 0.9972, 0.1191], ["W", 0.6693, 0.6648, 0.0599], ["S", 0.3363, 0.3308, 0.0017], ["S", 0.3366, 0.3315, 0.1186], ["W", 0.836, 0.997, 0.0603], ["S", 0.5028, 0.6644, 0.0009], ["S", 0.5028, 0.6642, 0.119], ["W", 0.669, 0.1635, 0.0597], ["S", 0.3366, 0.8313, 0.0011], ["S", 0.3363, 0.8307, 0.1189], ["W", 0.8372, 0.498, 0.0595], ["S", 0.5028, 0.1636, 0.0008], ["S", 0.5035, 0.1643, 0.1189], ["W", 0.0027, 0.8308, 0.0602], ["S", 0.6698, 0.4979, 0.0009], ["S", 0.6707, 0.4985, 0.1177], ["W", 0.0038, 0.3313, 0.0599], ["S", 0.6698, 0.9971, 0.001], ["S", 0.6693, 0.9974, 0.1189], ["O", 0.6484, 0.0326, 0.601], ["Si", 0.1558, 0.2712, 0.4454], ["O", 0.5533, 0.255, 0.8066], ["O", 0.1046, 0.9928, 0.3424], ["Si", 0.5436, 0.9323, 0.8132], ["O", 0.0421, 0.0968, 0.7292], ["Si", 0.3834, 0.7288, 0.6717], ["Si", 0.7841, 0.8004, 0.5215], ["O", 0.3767, 0.1536, 0.3346], ["O", 0.5547, 0.8224, 0.6752], ["Si", 0.8416, 0.0571, 0.4658], ["Si", 0.5119, 0.3719, 0.8267], ["Si", 0.3704, 0.8221, 0.3915], ["Si", 0.4824, 0.1729, 0.6348], ["O", 0.0787, 0.0921, 0.63], ["O", 0.7956, 0.8913, 0.4713], ["O", 0.1812, 0.9666, 0.6895], ["Si", 0.5993, 0.5296, 0.4786], ["Si", 0.9955, 0.3968, 0.6499], ["O", 0.8663, 0.3395, 0.6114], ["Si", 0.6861, 0.9728, 0.5541], ["Si", 0.0395, 0.9237, 0.8585], ["O", 0.6137, 0.1749, 0.3704], ["O", 0.5572, 0.8689, 0.518], ["O", 0.7281, 0.2405, 0.6915], ["Sc", 0.1855, 0.383, 0.557], ["O", 0.7491, 0.4844, 0.7185], ["O", 0.136, 0.4066, 0.4324], ["O", 0.269, 0.8097, 0.346], ["O", 0.7672, 0.0633, 0.3283], ["O", 0.5893, 0.2396, 0.587], ["O", 0.1225, 0.065, 0.8212], ["Si", 0.6761, 0.7014, 0.3062], ["Sc", 0.0444, 0.4327, 0.7882], ["Si", 0.2418, 0.118, 0.3698], ["O", 0.3343, 0.6619, 0.409], ["O", 0.6535, 0.8196, 0.2759], ["Si", 0.1949, 0.2377, 0.831], ["O", 0.3445, 0.3916, 0.5975], ["O", 0.7664, 0.876, 0.5724], ["O", 0.5642, 0.4075, 0.5171], ["Si", 0.0655, 0.7991, 0.5452], ["O", 0.9731, 0.7978, 0.4137], ["O", 0.984, 0.9664, 0.9078], ["O", 0.7399, 0.578, 0.4451], ["Sc", 0.7136, 0.7288, 0.7905], ["O", 0.1301, 0.6187, 0.8182], ["Si", 0.6636, 0.4408, 0.2511], ["O", 0.0298, 0.2779, 0.6661], ["O", 0.5418, 0.3828, 0.3792], ["O", 0.3515, 0.3111, 0.8074], ["O", 0.5218, 0.3043, 0.6711], ["N", 0.2341, 0.2656, 0.3896], ["O", 0.4992, 0.3585, 0.8882], ["N", 0.0843, 0.6554, 0.5531], ["O", 0.1077, 0.3079, 0.8095], ["Sc", 0.3921, 0.2595, 0.54], ["Si", 0.2181, 0.5024, 0.3845], ["Sc", 0.6577, 0.0431, 0.6732], ["Si", 0.2164, 0.645, 0.5815], ["O", 0.2472, 0.0509, 0.4229], ["Si", 0.808, 0.376, 0.7259], ["O", 0.0019, 0.7096, 0.3285], ["O", 0.7528, 0.0878, 0.4253], ["O", 0.0039, 0.1324, 0.45], ["O", 0.4626, 0.0408, 0.6664], ["O", 0.32, 0.7722, 0.7181], ["O", 0.3542, 0.891, 0.4426], ["Sc", 0.7141, 0.7858, 0.6618], ["O", 0.6147, 0.5304, 0.8091], ["Si", 0.6675, 0.062, 0.3737], ["Si", 0.1686, 0.0124, 0.6332], ["Si", 0.13, 0.6776, 0.3202], ["N", 0.4732, 0.5302, 0.4439], ["N", 0.138, 0.846, 0.8723], ["O", 0.637, 0.3315, 0.2961], ["Si", 0.6581, 0.1919, 0.802], ["Sc", 0.3392, 0.9517, 0.7286], ["Si", 0.8009, 0.9532, 0.2984], ["O", 0.9204, 0.0419, 0.257], ["O", 0.1497, 0.6635, 0.261], ["O", 0.1307, 0.4976, 0.6149], ["N", 0.8206, 0.3223, 0.7847], ["O", 0.0829, 0.8742, 0.5988], ["Si", 0.2029, 0.7868, 0.8252], ["Sc", 0.0261, 0.9212, 0.7505], ["O", 0.809, 0.4767, 0.2226], ["O", 0.5188, 0.3598, 0.2193], ["Si", 0.4712, 0.4837, 0.3834], ["O", 0.3032, 0.6002, 0.5418], ["O", 0.1216, 0.5386, 0.3481], ["O", 0.3257, 0.1176, 0.6079], ["O", 0.6409, 0.0789, 0.8463], ["N", 0.9083, 0.7517, 0.5163], ["O", 0.5322, 0.9038, 0.3746], ["O", 0.8145, 0.4303, 0.5307], ["Sc", 0.451, 0.6854, 0.4864], ["O", 0.8265, 0.0126, 0.669], ["O", 0.978, 0.4617, 0.7043], ["O", 0.6266, 0.6626, 0.5169], ["O", 0.2315, 0.2835, 0.5005], ["O", 0.2003, 0.2506, 0.8924], ["O", 0.1744, 0.8644, 0.7775], ["Si", 0.9784, 0.8337, 0.3539], ["Si", 0.9803, 0.5079, 0.5144], ["N", 0.5773, 0.5704, 0.6641], ["O", 0.0375, 0.4012, 0.5195], ["Si", 0.3068, 0.9976, 0.4679], ["O", 0.3353, 0.5657, 0.6715], ["O", 0.6088, 0.8335, 0.8043], ["Si", 0.3878, 0.448, 0.661], ["O", 0.5535, 0.6188, 0.3466], ["O", 0.5619, 0.0406, 0.7626], ["O", 0.1811, 0.9054, 0.5065], ["Si", 0.6504, 0.4699, 0.6697], ["O", 0.8218, 0.7944, 0.7245], ["O", 0.3772, 0.8568, 0.8273], ["N", 0.8333, 0.833, 0.331], ["O", 0.6923, 0.5919, 0.271], ["O", 0.9109, 0.8263, 0.8197], ["O", 0.3226, 0.7646, 0.6195], ["O", 0.7512, 0.4943, 0.6204], ["N", 0.2974, 0.4054, 0.3622], ["O", 0.4199, 0.1279, 0.4986], ["Si", 0.9934, 0.1185, 0.6757], ["Si", 0.5434, 0.2607, 0.3452], ["Si", 0.7522, 0.3738, 0.5857], ["O", 0.8122, 0.0996, 0.521], ["Si", 0.9044, 0.6792, 0.4565], ["O", 0.9838, 0.5872, 0.4611], ["H", 0.8081, 0.4066, 0.2005], ["H", 0.0723, 0.6472, 0.2395], ["H", 0.9382, 0.1341, 0.248], ["H", 0.4968, 0.4084, 0.194], ["H", 0.5788, 0.4191, 0.9088], ["H", 0.1454, 0.8265, 0.909], ["H", 0.2935, 0.2885, 0.9069], ["H", 0.0403, 0.0652, 0.9168]]}, "definitions": "The barrier for holes is the channel's valence edge less the insulator's, and that for electrons is the insulator's conduction edge less the channel's. By our own rule, the glass's valence edge passes over one filled level for every 20 anions, which in oxides usually puts it 0.2 to 0.7 eV under the highest, and with nitrogen can put it further. Its conduction edge passes over up to as many empty levels that are spread over fewer than ten atoms.", "run_times": ["r²SCAN and HSE06 on the channel in our DFT code, 2 runs (3 to 12 atoms): 22 to 28 s each on 16 vCPUs (AMD EPYC, Intel Xeon).", "melt, quench and vibrations of the glass with PET-MAD, 6 runs (115 atoms): 2,435 to 3,350 s each on 4 vCPUs (AMD EPYC).", "r²SCAN relaxation of the glass in our DFT code, 6 runs (115 atoms): 192 to 335 s each on 16 vCPUs (AMD EPYC, Intel Xeon).", "levels of the glass in our DFT code, once with HSE06 and twice with dielectric-dependent PBE0, 6 runs (115 atoms): 290 to 438 s each on 16 vCPUs (AMD EPYC, Intel Xeon).", "melt and quench of the film with PET-MAD, 16 runs (138 atoms): 1,640 to 3,839 s each on 4 vCPUs (AMD EPYC).", "relaxation of the sheet on the film with PET-MAD and D3, 16 runs (174 atoms): 450 to 1,031 s each on 4 vCPUs (AMD EPYC).", "r²SCAN+rVV10 relaxation of the stack in our DFT code, 16 runs (174 atoms): 57 to 226 s each on 16 vCPUs (AMD EPYC, Intel Xeon)."]}